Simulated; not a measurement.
{"formula": "BaNp2N4", "space_group": "Fd-3m", "property": "Mössbauer parameters", "of": {"nucleus": "237Np"}, "method": {"name": "r²SCAN", "program": "dft", "known_error": "In our tests its isomer shifts missed 6 measured ones by 6 mm/s on average, of a range of 92."}, "notes": ["The parameters are for atoms at rest. They are calculated with harder PAW data than usual. Velocities are for the γ ray of 59.54 keV. The coupling is eQVzz, for the ground level's tabulated quadrupole moment Q of +3886 mb (Stone, IAEA, INDC(NDS)-0833, 2021).", "The isomer shift is against NpAl₂, from the density at the nucleus by a straight line that is fitted to the measured shifts of 6 sites. So few sites, of which only one is in a metal, make the known error itself unsure. The one of Np(VI) was missed by 16 mm/s when it was left out of the fit. We haven't compared this nucleus's calculated couplings with measured ones.", "Spin–orbit coupling is left out, which can move the gradients at and beside Np. In our tests it moved some heavy elements' by next to nothing, and Bi's in Bi₂Se₃ by over half.", "The gradients are those of the magnetic state, whose order, uneven filling of the orbitals or slight distortion can give a site a gradient or an asymmetry that the structure's symmetry forbids.", "The remaining notes are on the crystal's structure and ground state.", "A partly filled 5f shell has several states in r²SCAN, and a calculation can end in one that is up to 0.1 eV per atom above the lowest, with another gap and another ranking of the magnetic orders. In our tests, r²SCAN's volumes for metals with moments on uranium, plutonium or americium ran from 6% too small to 15% too large.", "The ground state's moments on neptunium are the spins alone, without the orbital moments that spin–orbit coupling brings. The real moments on neptunium, and their order, may be quite different, and in many such metals they vanish.", "DFT can miss strong correlation in the 5f bands of neptunium, so the real states at the Fermi level may be quite different.", "r²SCAN can give a metal moments that are too large, or that the real one lacks, and can choose the wrong order."], "values": {"sites": {"Np": {"isomer_shift_mm_per_s": -26, "quadrupole_coupling_mm_per_s": null}}}, "structure": {"origin_choice": 2, "cell": {"a": 10.007}, "sites": [["Ba", "8a", 0.125, 0.125, 0.125], ["Np", "16d", 0.5, 0.5, 0.5], ["N", "32e", 0.2772, 0.2772, 0.2772]], "relaxed_in": "r²SCAN", "starting_structure": "a guess, made by putting other elements into another crystal's structure, and relaxing or resizing it with learned potentials"}, "ground_state": {"method": "r²SCAN", "program": "dft", "energy_above_hull_meV_per_atom": 37, "magnetic_order": "ferromagnetic"}, "notes_on_the_results": {"notes": ["At Np the calculation gives a quadrupole coupling eQVzz of −154.19 mm/s, from Vzz = −78.8 along ⟨111⟩ and η = 0, with Vzz in 10²¹ V/m².", "No quadrupole coupling is given as a value, since the f shell may be partly filled, and this calculation can't be relied on for which of its orbitals are filled.", "No hyperfine field is given, since at Np it usually comes mostly from the 5f electrons' orbital moment, which needs spin–orbit coupling.", "The remaining notes are on the crystal's structure and ground state.", "Spin–orbit coupling takes the ground state's density of states at the Fermi level from 0.63 to 0.50 per eV per atom."]}, "run_times": {"this_property": ["r²SCAN single point with electric field gradients (14 atoms, 9×9×9 k-mesh, spin-polarised, 800 eV cutoff): 47 s on 16 vCPUs (AMD EPYC).", "r²SCAN single point with electric field gradients (14 atoms, 7×7×7 k-mesh, spin-polarised, 800 eV cutoff): 6.7 min on 4 vCPUs (Intel Xeon).", "Together these used 39 vCPU-minutes."]}}